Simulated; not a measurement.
{"formula": "LuPO4", "space_group": "I4_1/amd", "property": "the thermal expansion, the Grüneisen parameter, and the volume and bulk modulus when warm", "method": {"name": "quasi-harmonic phonons, starting from the crystal as relaxed in r²SCAN", "program": "The DFT code; the learned potential PET-MAD; the learned potential PET-OMat", "settings": {"functional": "r2SCAN", "axes": true}, "run_in": "r²SCAN", "by_quantity": ["bulk modulus: r²SCAN, Reuss's bound at 300 K", "Grüneisen parameter: r²SCAN, quasi-harmonic to first order, at 300 K", "heat capacity: r²SCAN, quasi-harmonic to first order, at constant pressure, with the electrons' part, if any, at 300 K", "linear thermal expansion: r²SCAN, quasi-harmonic to first order, at 300 K; a mean over directions", "mean linear thermal expansion: r²SCAN, quasi-harmonic to first order; a mean over directions"], "in_general": "Phonons at a few wavevectors are calculated with the crystal pulled and pushed, after relaxing it in the chosen functional. Grüneisen's relation gives the expansion, at the volume of 0 K. Further anharmonicity and magnetic disorder are left out. For 50 simple crystals at 300 K, PBEsol and r²SCAN were typically 5–10% off measurement, and one time in ten a quarter off (Adachi, 2009; Corruccini and Gniewek, 1961; others). The DFT code gives the forces and stresses. Our own scripts take the compliance and the phonons by finite differences, and sum over the modes. Learned potentials, on structures that they relaxed, usually guide the choice of wavevectors and swelling.", "caveats": ["Learned potentials only chose its wavevectors and screened its stability.", "This first-order formula was chosen here over the full quasi-harmonic one because it matched measured expansions better, and this crystal may have been among those compared."]}, "structure": {"origin_choice": 2, "cell": {"a": 6.796, "c": 5.955}, "sites": [["Lu", "4a", 0, 0.75, 0.125], ["P", "4b", 0, 0.25, 0.375], ["O", "16h", 0, 0.0733, 0.213]], "relaxed_in": "r²SCAN", "starting_structure": "a measured one from the Crystallography Open Database"}, "values": {"mean_linear_thermal_expansion_at_300_K_by_r²SCAN_in_10⁻⁶/K": 4.8, "mean_linear_thermal_expansion_from_300_to_1000_K_by_r²SCAN_in_10⁻⁶/K": 5.9, "mean_Grüneisen_parameter_at_300_K_by_r²SCAN": 0.93, "thermal_pressure_coefficient_at_300_K_by_r²SCAN_in_MPa/K": 2.23, "Reuss_bulk_modulus_at_300_K_by_r²SCAN_in_GPa": "151.7 (and 158.0 at 0 K without vibrations)", "heat_capacity_at_constant_pressure_at_300_K_by_r²SCAN_in_J/(K·mol_of_atoms)": 16.6, "volume_at_300_K_with_vibrations_by_r²SCAN_in_Å³_per_atom": "11.56 (and 11.46 without them)", "mean_linear_thermal_expansion_at_300_K_in_the_full_quasi-harmonic_approximation_by_r²SCAN_in_10⁻⁶/K": 4.9, "share_of_the_positive_part_of_the_expansion_at_300_K_that_modes_with_a_negative_Grüneisen_parameter_cancel_by_r²SCAN_in_%": 3, "thermal_expansion_along_a_at_300_K_by_r²SCAN_in_10⁻⁶/K": 4.6, "thermal_expansion_along_b_at_300_K_by_r²SCAN_in_10⁻⁶/K": 4.6, "thermal_expansion_along_c_at_300_K_by_r²SCAN_in_10⁻⁶/K": 5.2, "lowest_thermal_expansion_in_any_direction_at_300_K_by_r²SCAN_in_10⁻⁶/K": 4.6, "highest_thermal_expansion_in_any_direction_at_300_K_by_r²SCAN_in_10⁻⁶/K": 5.2}, "notes_on_the_results": {"notes": ["Thermal expansion, quasi-harmonic to first order, in the DFT code with r²SCAN. The phonons are frozen waves at one special wavevector, in a supercell of 48 atoms, with the crystal pulled and pushed by up to 0.8%. As a check, a set that samples the zone more coarsely (one special wavevector, in a supercell of 24 atoms) gives a mean coefficient of 4.4 × 10⁻⁶/K and a mean Grüneisen parameter of 0.85. Along an axis the two sets differ by up to 0.8. Both sets were chosen by the learned potentials PET-MAD and PET-OMat, which give 5.3 and 5.0 × 10⁻⁶/K for the mean coefficient, on structures that the potentials relaxed and DFT didn't.", "At 300 K the mean linear coefficient is 4.8 × 10⁻⁶/K: 4.6 across c and 5.2 along c. The mean coefficient is 2.5 at 100 K, 4.0 at 200 K, 5.3 at 400 K, 5.7 at 500 K, 6.1 at 700 K, 6.4 at 1000 K and 6.5 at 1300 K, and averages 5.9 from 300 to 1000 K. The modes and the stiffness are kept as at 0 K, so a real crystal's coefficient usually rises further when hot.", "At 300 K the coefficient is the mean Grüneisen parameter, 0.93, times the heat capacity, 2.38 J/(K cm³), over three times the bulk modulus, 153.7 GPa by Reuss's bound, all at the volume that zero-point motion gives at 0 K. The first two multiply to the thermal pressure coefficient, by which the pressure rises at fixed volume: 2.23 MPa/K. The full quasi-harmonic approximation, which lets the crystal soften as it swells and here, as a simplification, takes each frequency as a straight line in the strain, gives 4.9 × 10⁻⁶/K, and in insulators tends to overshoot.", "The lowest third of the modes, at 163 cm⁻¹ on average and with 47% of their kinetic energy on Lu, have a Grüneisen parameter of 1.08, and add 2.7 × 10⁻⁶/K to the mean coefficient. For the middle third (389 cm⁻¹, 85% on O) those are 0.89 and 1.7, and for the highest (890 cm⁻¹, 72% on O) 0.56 and 0.4. In the coarser set of wavevectors the parameters differ from these by up to 0.16, and the frequencies by up to 1%. Modes with a negative Grüneisen parameter cancel 3% of what the rest adds. In the coarser set that share is 8%.", "If the cell were held, the thermal pressure would grow by 2.06 across c and 3.02 along c, in MPa/K. The compliances that turn that into strain, at the volume of 0 K, are S₁₁ + S₁₂ = 3.72, S₁₃ = −1.01 and S₃₃ = 3.13 per TPa.", "Zero-point motion changes the static crystal's volume by +0.60%, and warming to 300 K by a further +0.27%, which makes 11.56 Å³ per atom. That takes the bulk modulus from the static crystal's 158.0 GPa to 151.7. The heat capacity at 300 K is 16.5 J/(K·mol of atoms) at constant volume, and 16.6 at constant pressure.", "The calculated modes' frequencies follow, in cm⁻¹ at the volume of 0 K, with each one's Grüneisen parameter under an even pressure in brackets. At q = (1/2, 1/4, 1/4): 87 (1.90), 108 (2.14), 120 (2.08), 129 (1.60), 146 (1.49), 161 (1.13), 172 (−0.77), 184 (0.89), 196 (0.77), 197 (0.72), 223 (0.85), 236 (0.02), 282 (1.12), 288 (1.21), 302 (1.66), 309 (1.58), 323 (1.34), 326 (1.29), 358 (0.16), 387 (0.24), 500 (0.45), 519 (0.34), 526 (0.34), 543 (0.22), 554 (0.25), 567 (0.30), 652 (0.51), 663 (0.52), 979 (0.86), 984 (0.86), 999 (0.84), 1010 (0.83), 1026 (0.83), 1041 (0.86), 1070 (0.76), 1136 (0.74). Here q is in the reciprocal axes of the conventional cell.", "In DFT the crystal is stable at the wavevectors that were calculated, near the volume that zero-point motion gives it, and hasn't been tested elsewhere. It is stable throughout the zone in the learned potentials PET-MAD and PET-OMat, on structures that the potentials relaxed and DFT didn't. Left out are defects, melting and other changes of phase, and any anharmonicity beyond the modes' shift with strain."]}, "run_times": {"this_calculation": ["The learned potential PET-MAD, relaxation, and quasi-harmonic phonons in supercells (12-atom unit cell): 1.9 min on 4 vCPUs (AMD EPYC).", "The learned potential PET-OMat, relaxation, and quasi-harmonic phonons in supercells (12-atom unit cell): 83 s on 4 vCPUs (AMD EPYC).", "r²SCAN single point, 58 runs: from 5 s (12 atoms, 192 k-points) to 36 s (24 atoms, 32 k-points) on 4 vCPUs, summing to 20 min.", "r²SCAN single point, 72 runs (48 atoms, 16 k-points): 12 to 43 s each on 16 vCPUs, summing to 23 min.", "Together these used 7.7 vCPU-hours."]}}